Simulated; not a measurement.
{"fragment": "cyclo[C(CH)CHCHCHCH]", "formula": "C6H5", "face": "Rh(111)", "about": "Part of a network of reactions for the thermal atomic layer deposition of Rh on itself. The slab was cut from the crystal at rev-vdW-DF2's lattice (a = 3.811 Å), and is 6.6 Å thick, with its lowest 50% of atoms held. In rev-vdW-DF2's tests of this slab with Cl, CO and an adatom, a finer k-mesh than the energies' moved an energy of adsorption by up to 0.01 eV (0.6%), a wider cell (where the site was the same) by 0.04 eV (2.1%), and more held layers by 0.06 eV (3.0%), where the percentages are of those energies' mean size. The clean slab has no moment in rev-vdW-DF2, but r²SCAN+rVV10 has a magnetic state that is 3 meV an atom lower, which isn't used.", "method": "Plane-wave PAW DFT. rev-vdW-DF2 made the structures and vibrations, from starts that learned potentials proposed, and r²SCAN+rVV10, optB88-vdW and RPBE are single points on those structures. optB88-vdW is close kin to rev-vdW-DF2, so their agreement shows little, and RPBE has no dispersion, so it binds large fragments too weakly. A star marks what is adsorbed. Each fragment is alone in its cell on a clean face, where a film that grows is crowded and rough. Energies are electronic, with no zero-point energy unless they say so. The slab is Rh64, with its lowest 32 atoms held, in a cell of 1.01 nm² by 22.5 Å, with a dipole correction. Its k-mesh is 2×2 shifted for structures and 3×3 shifted for energies, which are extrapolated from a Gaussian smearing of 0.2 eV. Each energy had a search for lower electronic states. rev-vdW-DF2's also tested for a magnet, and the other methods have spin only where it found one. Free molecules and solids were relaxed in rev-vdW-DF2 too, in cells and meshes of their own, and each method has one cutoff for them and the slab. Atoms count as bonded within 1.22 times the sum of their covalent radii plus 0.1 Å, and hollows of different stacking aren't told apart. Wavenumbers are with the slab held still, so by the reduced mass the stretch of a bond to one of its atoms is too low, by up to about half where that atom is much the lighter.", "search": "The learned potential PET-MAD relaxed 112 starts, which were made by docking it at random sites. It then tried 96 changes to the lowest. Another learned potential relaxed 144 more starts. DFT relaxed 3 of the proposed structures.", "known_errors": ["Against 9 binding energies of H, O and small molecules on Ru, Rh and Ir, derived from measurements, the mean absolute error was 0.33 eV (29% of the mean size) in rev-vdW-DF2, 0.49 (43%) in r²SCAN+rVV10, 0.33 (29%) in optB88-vdW and 0.29 (25%) in RPBE. In rev-vdW-DF2, all of them were too strong. RPBE's error is mostly that of NH₃ and two alkanes, which it binds too weakly or not at all. In rev-vdW-DF2, 7 differences between them of over 0.2 eV (0.61 on average) were 25% off, and 100% had the right sign. So rev-vdW-DF2 missed our pass mark (0.2 eV and 25%, with differences under 50% off and 85% right in sign). Trends between faces are barely tested. No measured case had a halogen, a precursor or a large ligand, or was on Mo or a compound.", "A random 75 early fragments were searched again, about three times as hard and from another seed. In rev-vdW-DF2 that found a state over 0.1 eV lower (3% of a mean formation energy) in 6 of them, by at most 0.8 eV. The larger ones among them had had about 50 to 65 starts on PET-MAD, where later ones have 112."], "first_starts_that_became_something_else_on_PET-MAD": {"cyclo[C(CH)CCHCHCH]* + H*": 5, "cyclo[C(CH)CHCCHCH]* + H*": 2, "cyclo[CH(CCH)CHCHCH]*": 1}, "formation_energy_eV": {"reaction": "6 CH4(g) → cyclo[C(CH)CHCHCHCH]* + 9.5 H2(g)", "rev-vdW-DF2": 5.14, "r²SCAN+rVV10": 5.71, "optB88-vdW": 5.29, "RPBE": 7.48, "range": "2.34 eV, 40% of their mean size (0.57 eV without RPBE)", "signs": "agree"}, "in_rev-vdW-DF2": {"bonded": "C to 2 Rh; C to 1 Rh (×5)", "bonds_to_the_slab_Å": {"C1–Rh(s)": [2.04, 2.08], "C3–Rh(s)": [2.24], "C4–Rh(s)": [2.15], "C6–Rh(s)": [2.24], "C8–Rh(s)": [2.17], "C10–Rh(s)": [2.12]}, "own_bonds_Å": {"C1–C3": 1.47, "C3–C4": 1.49, "C4–C6": 1.43, "C6–C8": 1.47, "C3–C10": 1.46, "C8–C10": 1.49}, "bader_charge_e": -0.32, "bader_charges_e": {"C1": -0.22, "C3": -0.07, "C4": -0.1, "C6": -0.08, "C8": -0.08, "C10": -0.09}, "work_function_eV": {"clean": 5.43, "with_it": 4.56}, "d_band_centre_of_the_bonded_atoms_when_clean_eV": -1.77, "largest_move_of_a_slab_atom_Å": 0.19, "wavenumbers_cm-1": "109 146 207 312 378 393 445 518 580 601 611 637 742 772 781 806 859 879 928 965 1023 1038 1129 1157 1238 1259 1322 1337 2962 3041 3069 3080 3102", "poses_and_their_eV_above_it_on_the_structures_mesh": [["C to 2 Rh; C to 1 Rh (×5)", 0.0], ["C to 2 Rh; C to 1 Rh (×5)", 0.04], ["C to 2 Rh; C to 1 Rh (×5)", 0.07]], "structure_Å": "C1 0.00 0.00 1.67; H2 -0.68 0.38 2.44; C3 1.43 -0.15 1.97; C4 2.33 1.03 2.14; H5 1.95 1.98 2.53; C6 3.68 0.56 2.22; H7 4.50 1.14 2.64; C8 3.69 -0.91 2.15; H9 4.41 -1.48 2.74; C10 2.28 -1.34 2.06; H11 1.93 -2.30 2.44; Rh(s) -0.88 -1.09 0.18; Rh(s) 0.36 1.26 0.06; Rh(s) 1.81 -1.15 0.00; Rh(s) 3.15 1.26 0.16; Rh(s) 4.48 -1.13 0.13"}, "run_times": ["a search for a fragment's poses with the learned potential PET-MAD (75 atoms): 461 s on 16 vCPUs (Intel Xeon).", "relaxations with a learned potential, and not DFT (75 atoms): 20 s on one shared H100.", "rev-vdW-DF2 relaxation of a slab, 4 runs (64 to 75 atoms): 27 to 522 s each on 16 vCPUs (AMD EPYC, Intel Xeon).", "rev-vdW-DF2 single point on a slab, with a search for lower electronic states, 3 runs (64 to 75 atoms): 21 to 577 s each on 16 vCPUs (AMD EPYC, Intel Xeon).", "r²SCAN+rVV10 single point on a slab, with a search for lower electronic states, 2 runs (64 to 75 atoms): 103 to 373 s each on 16 vCPUs (AMD EPYC, Intel Xeon).", "optB88-vdW single point on a slab, with a search for lower electronic states, 2 runs (64 to 75 atoms): 43 to 150 s each on 16 vCPUs (AMD EPYC, Intel Xeon).", "RPBE single point on a slab, with a search for lower electronic states, 2 runs (64 to 75 atoms): 26 to 33 s each on 16 vCPUs (AMD EPYC).", "rev-vdW-DF2 force constants of an adsorbate by finite differences in the DFT code, 2 runs (75 atoms): 681 to 796 s each on 16 vCPUs (Intel Xeon)."]}